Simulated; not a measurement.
{"formula": "Dy3CuGeSe7", "space_group": "P6_3", "property": "point defect", "of": {"defect": "Al on Ge's site"}, "method": {"name": "HSE06 supercell at one k-point, with the atoms held where r²SCAN left them after a search in PBEsol, and corrected for its size", "program": "VASP 6.6.1, with our DFT code for the band gap and the permittivities, and pydefect 0.10.1 for the correction", "known_error": "Only two deep acceptors' levels were checked, which were 0.06 and 0.13 eV deeper than measured; it binds localised holes less deeply than our study in r²SCAN, by up to 2 eV in the widest gaps."}, "notes": ["Charges from +1 to −1 were calculated, in a supercell of 48 atoms whose images lie 10.2 Å apart. There, at one mean-value k-point, away from Γ, VASP relaxed eight defect structures with PBEsol, and then, with r²SCAN, the best at each charge that the defect held. A relaxation stops, often at its first step in the second functional, once it is predicted to gain under 4 meV more in the first or 8 meV in the second, and that gain is counted. One that runs out of steps may have up to 50 meV left. The size correction (after Kumagai and Oba) uses a static permittivity of 16.3 to 16.6 by axis.", "Only the nearest neighbours are listed, so longer bonds may be left out.", "The remaining notes are on the crystal's structure and ground state.", "Dy is calculated as trivalent, with its 4f electrons held in the core, so their moment and levels are left out. Its PAW file is pslibrary's, regenerated with an added f projector that was set by agreement with VASP.", "r²SCAN puts Cu's and Ag's filled d levels too high, so such a compound's gap is typically 0.6 to 1.1 eV too narrow, and can close."], "caution": "Some of these results are doubtful; see the notes after them.", "values": {"host_band_gap_eV": 2.04, "stable_charges": [0, -1], "further_charges_may_be_stable": true, "transition_levels": [{"charges": "0/-1", "above_valence_band_eV": null, "below_conduction_band_eV": null}]}, "structure": {"cell": {"a": 10.234, "c": 6.168}, "sites": [["Dy", "6c", 0.1411, 0.3574, 0], ["Cu", "2a", 0, 0, 0.4271], ["Ge", "2b", "1/3", "2/3", 0.5832], ["Se", "2b", "1/3", "2/3", 0.2031], ["Se", "6c", 0.0931, 0.5719, 0.746], ["Se", "6c", 0.107, 0.262, 0.4485]], "relaxed_in": "r²SCAN", "starting_structure": "a measured one from the Crystallography Open Database"}, "ground_state": {"method": "r²SCAN", "program": "our DFT code", "energy_above_hull_meV_per_atom": 7, "magnetic_order_without_4f_moments": "none"}, "notes_on_the_results": {"notes": ["VASP then ran HSE06 on two of the defect's structures and on the perfect cell, with the atoms held. Those are the states that were stable in r²SCAN or might become so, and the hybrid hasn't tested any other charge. The valence-band top is the perfect cell's highest level, moved by r²SCAN's step from its k-point to the true top, and the gap of 2.0 eV is HSE06's by our DFT code. The 4f electrons of Dy are held in the core, so any band edge, level or trapping that they would bring is left out.", "A carrier is widely spread in the hybrid. In so small a cell its exchange with itself and the size correction then make its level too deep, so that isn't settled. In our tests such acceptors came out 0.15 to 0.35 eV deeper than measured.", "As the Fermi level rises through the gap, the defect's charge goes from 0 to −1. (0/−1) isn't settled, and came out 0.15 eV above the valence-band top and 1.89 eV below the conduction-band bottom. No positive state was found to be stable in the gap (but no starting structure put a second hole into the first one's distortion).", "Counting from the valence-band top, the study from r²SCAN's energies, in the same gap, has (0/−1) at 0.24 eV. That study's energy at a charge of 0 isn't plain r²SCAN's, whose self-interaction tends to spread a carrier. The trapped hole's energy is taken from its orbital, as calculated in the same structure without that carrier.", "At a charge of −1, it has 4 Se at 2.34 to 2.38 Å, where Ge had 4 Se at 2.36 Å. At a charge of 0, with one unpaired electron and 47% of the atoms' spin on one Cu and two Se, it has 4 Se at 2.34 to 2.39 Å, where Ge had 4 Se at 2.36 Å.", "At a charge of 0 a carrier has a wide orbital, which in so small a cell gains up to 0.12 eV too much by exchange with itself, so it may be bound that much less."]}, "run_times": {"this_property": ["Our DFT code, r²SCAN single point (24 atoms, 36 k-points): 47 s on 4 vCPUs (AMD EPYC).", "Our DFT code, HSE06 single point with band energies (24 atoms, 45 k-points, bands at 2 k-points): 5.0 min on 32 vCPUs (AMD EPYC).", "Our DFT code, r²SCAN single point with band energies (24 atoms, 45 k-points, bands at 4 k-points): 56 s on 4 vCPUs (AMD EPYC).", "Our DFT code, r²SCAN DFPT Γ-point phonons, permittivity and Born charges with their ground state (24 atoms, 45 k-points, 288-point k-mesh for the field's response in a reduced basis): 59 min on 16 vCPUs (AMD EPYC).", "pydefect, finite-size charge corrections, 12 runs: 2 to 3 s each on 4 vCPUs, summing to 27 s.", "Its runs, timed or not, include those on the perfect crystal, and the semilocal search for the defect's structures."]}}